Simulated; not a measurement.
{"formula": "K3CdF7", "space_group": "Cm", "property": "band gap", "method": {"name": "HSE06, without phonons or spin–orbit coupling", "program": "dft", "known_error": "We have no test on such magnets, and in our tests on 44 magnetic insulators of 3d metals HSE06 missed the measured gap by 0.7 eV on average."}, "notes": ["HSE06's band edges were sought on its k-mesh, at points where the ground state's bands lie at or near their edges, and where its own levels pointed to a narrower gap. So a place that symmetry doesn't fix is usually taken from those bands, and is only rough.", "Coordinates of k are in the reciprocal axes of the conventional cell.", "The remaining notes are on the crystal's structure and ground state.", "r²SCAN can choose the wrong magnetic order, or give one to a crystal that really has none."], "values": {"band_gap_eV": 2.71, "gap_type": "indirect", "valence_top_at": "near k = (0.38, 0.17, −0.15)", "conduction_bottom_at": "zone-boundary point k = (0, 0, 0.5)", "least_direct_gap_eV": 2.74, "least_direct_gap_at": "zone-boundary point k = (0, 0, 0.5)", "sizes_of_the_largest_moments_within_atomic_spheres_μB": {"F": 0.49}}, "structure": {"cell": {"a": 8.762, "b": 9.276, "c": 6.479, "beta": 129.86}, "sites": [["K", "2a", 0, 0, 0], ["K", "4b", 0.0048, 0.2763, 0.5668], ["Cd", "2a", 0.577, 0, 0.1447], ["F", "2a", 0.3861, 0, 0.2434], ["F", "2a", 0.6564, 0, 0.8944], ["F", "2a", 0.8833, 0, 0.5209], ["F", "4b", 0.1096, 0.2464, 0.2581], ["F", "4b", 0.3938, 0.2133, 0.876]], "relaxed_in": "r²SCAN", "starting_structure": "a calculated one from the Alexandria database"}, "ground_state": {"method": "r²SCAN", "program": "dft", "energy_above_hull_meV_per_atom": 68, "band_gap_eV": 0.93, "magnetic_order": "antiferromagnetic"}, "notes_on_the_results": {"notes": ["The remaining notes are on the crystal's structure and ground state.", "In rougher runs, whose k-points may differ, another magnetic order lies only 2.3 meV per magnetic atom above the one that is given, and has a gap in r²SCAN that is about 0.3 eV narrower."]}, "run_times": {"this_property": ["HSE06 single point with band energies (11 atoms, 36 k-points, bands at 5 k-points, spin-polarised): 41 s on 16 vCPUs (Intel Xeon)."]}}